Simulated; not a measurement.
{"formula": "Ca3Pd4Ga4", "space_group": "I-43m", "property": "orbital make-up of the electronic states", "method": {"name": "r²SCAN, with Löwdin's projections of the states", "program": "our DFT code", "known_error": "In our tests on 61 crystals, our DFT code and VASP agreed within 0.05 eV on a centre and 1 point on a share nine times in ten, but another choice of orbitals often changes a share by 10 to 60% of itself, and typically moves a centre by 0.1 eV, or by 0.3 for an early metal's d and 0.7 for a metal's p."}, "notes": ["Our DFT code projects the states on free atoms' orbitals, made orthogonal by Löwdin's method, and our own script averages over energy, so counts and shares are approximate.", "A shell's centre is the mean energy of the middle 80% of its filled states, over all its element's atoms, and its marks are the means around their 10% and 90% points. Its count includes its share of the bonds, so a formally empty shell has one too.", "Energies are from the Fermi level, and states are counted down to −12 eV, or −17 for Ga 4s and Ga 4p. A shell may have gaps between its marks, so its centre is a mean and needn't be a level. Weight in a distant band can pull a mark far out, and the centre too.", "Densities of states are of both spins, and are converged to about 5%, except beside narrow peaks and in dips. Those at the Fermi level are averaged over about 0.1 eV, so beside a steep edge they take in its tail.", "The rest of the states lies in shells that aren't named, such as most elements' outer s, or in no orbital, as between the atoms. Most metals' empty p shells aren't projected on, so their neighbours' counts and shares take in part of that weight.", "The empty d shell of Ca is projected on for the shares, and not for the counts.", "The d shell of Ca is wide enough to take in part of the neighbours' states, so its weight at the Fermi level can be too high."], "structure": {"cell": {"a": 7.699}, "sites": [["Ca", "6b", 0, 0.5, 0.5], ["Pd", "8c", 0.1344, 0.1344, 0.1344], ["Ga", "8c", 0.313, 0.313, 0.313]], "relaxed_in": "r²SCAN", "starting_structure": "a calculated one from the Alexandria database"}, "values": {"filled_shells": {"Pd 4d": {"electrons_per_atom": 9.3, "centre_eV": -3.58, "lower_mark_eV": -5.1, "upper_mark_eV": -2.3}, "Ga 4s": {"electrons_per_atom": 1.4, "centre_eV": -6.49, "lower_mark_eV": -8.1, "upper_mark_eV": -1.8}, "Ga 4p": {"electrons_per_atom": 2.5, "centre_eV": -2.52, "lower_mark_eV": -5.0, "upper_mark_eV": -0.5}}, "states_at_the_fermi_level_per_eV_per_atom": 0.24, "mean_states_per_eV_per_atom_in_ranges_from_the_fermi_level": {"−1.5 to 0 eV": 0.42, "−0.3 to 0 eV": 0.22, "0 to 0.3 eV": 0.31, "0 to 1.5 eV": 0.43}, "shares_at_the_fermi_level_percent": {"Ga 4p": 44, "Ca 3d": 21, "Pd 4d": 18, "Ga 4s": 7, "the rest": 10}, "states_at_the_fermi_level_per_eV_per_atom_of_its_element": {"Ca 3d": 0.19, "Pd 4d": 0.12, "Ga 4s": 0.044, "Ga 4p": 0.3}}, "ground_state": {"method": "r²SCAN", "program": "our DFT code", "energy_above_hull_meV_per_atom": 27, "magnetic_order": "none"}, "notes_on_the_results": {"notes": ["Within 1.5 eV of the Fermi level the density of states, per eV and atom and averaged over about 0.1 eV, is highest (0.74) at +0.45 eV. It stays above half of that from +0.23 to +1.18 eV. Within 1.5 eV of the Fermi level it is lowest (0.20) at the upper end of that range."]}, "run_times": {"this_property": ["Our DFT code, r²SCAN single point with density of states, 2 runs (11 atoms, 7×7×7 k-mesh, 12×12×12 k-mesh for the density of states): 19 to 22 s each on 16 vCPUs (AMD EPYC).", "Of these, the runs added for the analysis of the shells (methods run: r²SCAN) used 5.9 vCPU-minutes.", "Of these, the runs added for the analysis of the Fermi level (methods run: r²SCAN) used 5.1 vCPU-minutes.", "A calculation may also rest on runs that weren't added for it."]}}